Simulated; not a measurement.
{"formula": "Co5Ga3Ge2", "space_group": "Cmcm", "property": "magnetic ground state among collinear orders", "method": {"name": "r²SCAN", "program": "dft", "known_error": "On metals of V to Ni other than oxides and halides in our tests, it told rightly whether a magnet has a net moment or is an antiferromagnet in 82 of 96, made strong magnets' net moments 14% too large on average, and gave moments to 13 of 22 that have no magnetic order. Its competing phases and elements may have used any of our builds. Put on one zero, their energies agreed within 0.13 meV per atom in nine of ten, but about one magnetic run in fifty ended in another state."}, "notes": ["The moments are spins alone, and a site's is that within a sphere whose radius is about 0.4 of its atom's shortest bond.", "A label such as Co1 counts that element's sites, in the structure's order.", "r²SCAN puts the magnetic metals Cr, Fe and Co too low in energy beside many of their compounds, so one that has been made can seem unstable, most of all where that element is among its competing phases.", "Plain r²SCAN's moments in the antiferromagnetic metals that we tested were about right where the measured ones are large, but 1 to 2 μB too high where those are about 2 μB or less. Plain r²SCAN also gives moments, small or large, to many metals that have no magnetic order."], "caution": "Some of these results are doubtful; see the notes after them.", "structure": {"cell": {"a": 3.934, "b": 11.795, "c": 11.133}, "sites": [["Co", "4c", 0, 0.3379, 0.25], ["Co", "8f", 0, 0.1609, 0.1336], ["Co", "8f", 0, 0.4877, 0.6301], ["Ga", "4a", 0, 0, 0], ["Ga", "8f", 0, 0.33, 0.0152], ["Ge", "4c", 0, 0.6974, 0.25], ["Ge", "4c", 0, 0.9754, 0.25]], "relaxed_in": "r²SCAN", "starting_structure": "a guess, made by putting other elements into another crystal's structure, and relaxing or resizing it with learned potentials"}, "values": {"magnetic_order": "antiferromagnetic", "kind_of_order_is_decided_in_this_method": true, "net_moment_μB_per_formula_unit": 0.0, "site_moments_μB": {"Co1": [1.76, -1.76], "Co2": [0.85, -0.85], "Co3": [0.98, -0.98]}, "list_of_orders": [{"order": "the ground state's order (spins opposed in all of the Co2–Co3 pairs at 2.58 Å and none of the Co3–Co3 pairs at 2.94 Å)", "energy_meV_per_magnetic_atom": -5.2}, {"order": "spins opposed in none of the Co2–Co3 pairs at 2.58 Å and all of the Co3–Co3 pairs at 2.94 Å", "energy_meV_per_magnetic_atom": -2.0}, {"order": "spins opposed in half of the Co2–Co3 pairs at 2.58 Å and none of the Co3–Co3 pairs at 2.94 Å", "energy_meV_per_magnetic_atom": -1.7}, {"order": "parallel spins", "energy_meV_per_magnetic_atom": 0}]}, "ground_state": {"method": "r²SCAN", "program": "dft", "energy_above_hull_meV_per_atom": 56}, "notes_on_the_results": {"notes": ["By their coarse meshes of k-points, the list's energies can be several meV off.", "Spins are parallel out to 2.59 Å, and opposed in all of the Co2–Co3 pairs at 2.63 Å and in none of the Co3–Co3 pairs at 2.67 Å. The spins form alternating (100) layers, 2.0 Å apart.", "This is the lowest state found from 84 collinear starts. The list's distances and energies, per Co, are from rougher runs with fewer k-points, on the structure relaxed from parallel spins. With the two compared states relaxed and with the full k-points, this state lies 12.3 meV per Co below parallel spins. The list leaves out further states, from +3.6 up."]}}